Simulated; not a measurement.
{"formula": "Sr6PS4", "space_group": "Cmcm", "property": "electric field gradients and quadrupole couplings", "method": {"name": "r²SCAN+rVV10", "program": "dft", "known_error": "In our tests on 74 crystals, none a known magnet or with a U, 83 quadrupole couplings lay typically 10% from the measured ones, but small ones can be far off, and in four salts with nearly degenerate d orbitals Fe's Mössbauer splittings were mostly 1.6 to 3 times too large."}, "notes": ["The gradients are for atoms at rest. Vzz is the tensor's principal value of largest size. A coupling is the size of eQVzz/h, for the isotope's tabulated quadrupole moment Q (Stone, IAEA, INDC(NDS)-0833, 2021). A site's number counts its element's sites in the structure's order.", "The gradients are those of the magnetic state, whose order, uneven filling of the orbitals or slight distortion can give a site a gradient or an asymmetry that the structure's symmetry forbids. Where it makes a site's atoms differ, the largest is given. An NQR line leaves out the hyperfine field of that order, which would split it.", "The remaining notes are on the crystal's structure and ground state.", "r²SCAN+rVV10 can give a metal moments that are too large, or that the real one lacks, and can choose the wrong order."], "caution": "Some of these results are doubtful; see the notes after them.", "structure": {"cell": {"a": 4.266, "b": 13.935, "c": 21.452}, "sites": [["Sr", "4a", 0, 0, 0], ["Sr", "4c", 0, 0.1816, 0.25], ["Sr", "8f", 0, 0.2739, 0.5855], ["Sr", "8f", 0, 0.4527, 0.1682], ["P", "4c", 0, 0.8412, 0.25], ["S", "8f", 0, 0.092, 0.1238], ["S", "8f", 0, 0.362, 0.043]], "relaxed_in": "r²SCAN+rVV10", "starting_structure": "a calculated one from the Alexandria database"}, "values": {"sites": {"Sr1": {"Vzz_1e21_V_per_m2": -2.1, "asymmetry": 0.1, "isotope": "87Sr", "quadrupole_coupling_size_MHz": 15.5, "highest_NQR_line_MHz": 2.58}, "Sr2": {"Vzz_1e21_V_per_m2": 1.71, "asymmetry": 0.49, "isotope": "87Sr", "quadrupole_coupling_size_MHz": 12.6, "highest_NQR_line_MHz": 2.06}, "Sr3": {"Vzz_1e21_V_per_m2": 5.8, "asymmetry": 0.15, "isotope": "87Sr", "quadrupole_coupling_size_MHz": 42.8, "highest_NQR_line_MHz": 7.12}, "Sr4": {"Vzz_1e21_V_per_m2": 3.41, "asymmetry": 0.47, "isotope": "87Sr", "quadrupole_coupling_size_MHz": 25.1, "highest_NQR_line_MHz": 4.11}, "P": {"Vzz_1e21_V_per_m2": 3.94, "asymmetry": 0.97}, "S1": {"Vzz_1e21_V_per_m2": -0.7, "asymmetry": 0.64, "Vzz_axis": "at 42° to its shortest bond (to Sr)", "isotope": "33S", "quadrupole_coupling_size_MHz": 1.17, "highest_NQR_line_MHz": 0.624}, "S2": {"Vzz_1e21_V_per_m2": -0.63, "asymmetry": 0.81, "Vzz_axis": "at 60° to its shortest bond (to Sr)", "isotope": "33S", "quadrupole_coupling_size_MHz": 1.05, "highest_NQR_line_MHz": 0.581}}}, "ground_state": {"method": "r²SCAN+rVV10", "program": "dft", "energy_above_hull_meV_per_atom": 52, "magnetic_order": "ferromagnetic", "kind_of_order_is_decided_in_this_method": false}, "notes_on_the_results": {"notes": ["By Löwdin's projections, S1's p orbital along the axis of Vzz holds 1.61 electrons, and the two across it 1.60 each on average; S2's p orbital along the axis of Vzz holds 1.62 electrons, and the two across it 1.61 each on average. These counts move charge from anions to cations, so they compare only between sites with like neighbours, and to about 0.03 electron. In our tests an imbalance of under 0.2 electron followed the gradient poorly.", "At Sr1, Sr2, Sr3, Sr4 and P, a coarser mesh of k-points may change the gradient by up to a quarter, or by 0.04 × 10²¹ V/m² where it is small.", "Where the asymmetry is near 1, Vzz's sign and axis say little.", "The remaining notes are on the crystal's structure and ground state.", "The magnetic order is undecided, since a rougher run with opposed spins, which are slight within the atomic spheres, ended near or below parallel spins and wasn't followed up.", "The ground state's bands, in r²SCAN+rVV10, touch or overlap only slightly, and that functional can close a real gap."]}, "run_times": {"this_property": ["r²SCAN+rVV10 single point with electric field gradients, 2 runs (22 atoms, spin-polarised): 1.7 min (300 k-points) and 1.9 min (160 k-points) on 16 vCPUs.", "r²SCAN+rVV10 single point (22 atoms, 160 k-points, spin-polarised): 91 s on 16 vCPUs (AMD EPYC).", "Together these used 82 vCPU-minutes."]}}